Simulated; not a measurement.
{"formula": "BaLaFeO4", "space_group": "Pnma", "property": "altermagnetism and spin splitting", "method": {"name": "r²SCAN+U (U = 2.5 eV on Fe)", "program": "dft", "known_error": "Its classing of a given order agreed with a second analysis for all 137 antiferromagnets in our tests, so it is as sure as the calculated order and structure."}, "notes": ["In the calculated order, spins are opposed in all of the Fe–Fe pairs at 4.21 Å and in none at 5.04 Å. The real crystal's pattern can be another.", "The remaining notes are on the crystal's structure and ground state.", "In our tests on oxides, the gap in r²SCAN with a U missed measured ones by 0.5 eV on average, and was about as often too wide as too narrow.", "r²SCAN+U can choose the wrong magnetic order, or give one to a crystal that really has none."], "structure": {"cell": {"a": 7.045, "b": 5.817, "c": 10.254}, "sites": [["Ba", "4c", 0.1713, 0.25, 0.4216], ["La", "4c", 0.002, 0.25, 0.7927], ["Fe", "4c", 0.1875, 0.25, 0.0744], ["O", "4a", 0, 0, 0], ["O", "4c", 0.3514, 0.25, 0.9303], ["O", "8d", 0.2235, 0.5135, 0.6929]], "relaxed_in": "r²SCAN+U (U = 2.5 eV on Fe)", "starting_structure": "a guess, made by putting other elements into another crystal's structure, and relaxing or resizing it with learned potentials"}, "values": {"is_altermagnet": false, "largest_spin_moment_within_a_sphere_μB": 3.74, "best_other_order_less_best_altermagnet_meV_per_magnetic_atom": -61}, "ground_state": {"method": "r²SCAN+U", "program": "dft", "energy_above_hull_meV_per_atom": 2, "magnetic_order": "antiferromagnetic"}, "notes_on_the_results": {"notes": ["It isn't an altermagnet, since an inversion takes one spin's atoms to the other's, which makes the two spins' bands the same at every k-point. Of the orders that were searched, the best altermagnet lies 61 meV per Fe higher. That compares the best order of each sort on the structure and k-points of the search's rougher runs, and so leaves out what each gains by relaxing.", "The remaining notes are on the crystal's structure and ground state.", "The crystal's relaxation began in space group P2_12_12_1 with 28 atoms in the primitive cell, and ended within 0.03 Å of the higher symmetry of space group Pnma."]}}